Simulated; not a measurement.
{"formula": "Sr4SbAsBr2", "space_group": "P2/m", "property": "orbital make-up of the electronic states", "method": {"name": "r²SCAN+rVV10, with Löwdin's projections of the states", "program": "our DFT code", "known_error": "In our tests on 61 crystals, our DFT code and VASP agreed within 0.05 eV on a centre and 1 point on a share nine times in ten, but another choice of orbitals often changes a share by 10 to 60% of itself, and typically moves a centre by 0.1 eV, or by 0.3 for an early metal's d and 0.7 for a metal's p."}, "notes": ["Our DFT code projects the states on free atoms' orbitals, made orthogonal by Löwdin's method, and our own script averages over energy, so counts and shares are approximate.", "A shell's centre is the mean energy of the middle 80% of its filled states, over all its element's atoms, and its marks are the means around their 10% and 90% points. Its count includes its share of the bonds, so a formally empty shell has one too.", "Energies are from the valence-band top, and states are counted down to −17 eV. A shell may have gaps between its marks, so its centre is a mean and needn't be a level. Weight in a distant band can pull a mark far out, and the centre too.", "The shares of the highest filled and the lowest empty state are means over any states that are degenerate with them. Those within 0.3 eV can differ, since a flatter band nearby can outweigh that state.", "The rest of the states lies in shells that aren't named, such as most elements' outer s, or in no orbital, as between the atoms. Most metals' empty p shells aren't projected on, so their neighbours' counts and shares take in part of that weight.", "The empty d shell of Sr is projected on for the shares, and not for the counts.", "The d shell of Sr is wide enough to take in part of the neighbours' states, so its weight in the filled states can be too high.", "These states are calculated without spin–orbit coupling, which would split Br 4p and Sb 5p.", "The remaining notes are on the crystal's structure and ground state.", "The gap in r²SCAN+rVV10 is typically 20 to 30% too narrow, by our tests."], "structure": {"cell": {"a": 7.806, "b": 4.648, "c": 8.074, "beta": 110.2}, "sites": [["Sr", "2m", 0.2196, 0, 0.7311], ["Sr", "2n", 0.2234, 0.5, 0.2518], ["Sb", "1a", 0, 0, 0], ["As", "1f", 0, 0.5, 0.5], ["Br", "1e", 0.5, 0.5, 0], ["Br", "1g", 0.5, 0, 0.5]], "relaxed_in": "r²SCAN+rVV10", "starting_structure": "a calculated one from the Alexandria database"}, "values": {"filled_shells": {"Sb 5s": {"electrons_per_atom": 1.7, "centre_eV": -7.78, "lower_mark_eV": -7.9, "upper_mark_eV": -7.4}, "Sb 5p": {"electrons_per_atom": 5.0, "centre_eV": -0.81, "lower_mark_eV": -1.5, "upper_mark_eV": -0.3}, "As 4s": {"electrons_per_atom": 1.8, "centre_eV": -9.07, "lower_mark_eV": -9.2, "upper_mark_eV": -8.9}, "As 4p": {"electrons_per_atom": 5.0, "centre_eV": -0.98, "lower_mark_eV": -1.6, "upper_mark_eV": -0.4}, "Br 4p": {"electrons_per_atom": 5.7, "centre_eV": -4.78, "lower_mark_eV": -5.2, "upper_mark_eV": -4.4}}, "shares_within_0.3_eV_of_the_valence_band_top_percent": {"Sb 5p": 56, "Sr 4d": 30, "As 4p": 12, "Br 4p": 1, "the rest": 2}, "shares_within_0.3_eV_of_the_conduction_band_bottom_percent": {"Sr 4d": 83, "Sb 5p": 1, "Sb 5s": 1, "As 4s": 1, "Br 4p": 1, "As 4p": 1, "the rest": 14}, "shares_of_the_highest_filled_state_percent": {"Sb 5p": 67, "Sr 4d": 27, "As 4p": 3, "Br 4p": 3, "the rest": 1}, "shares_of_the_lowest_empty_state_percent": {"Sr 4d": 70, "As 4s": 2, "Sb 5s": 2, "the rest": 25}}, "ground_state": {"method": "r²SCAN+rVV10", "program": "our DFT code", "energy_above_hull_meV_per_atom": 35, "magnetic_order": "none"}, "run_times": {"this_property": ["Our DFT code, r²SCAN+rVV10 single point with density of states, 2 runs (8 atoms, 96 k-points, 768-point k-mesh for the density of states): 47 to 68 s each on 16 vCPUs (Intel Xeon).", "Of these, the runs added for the analysis of the shells (methods run: r²SCAN+rVV10) used 18 vCPU-minutes.", "Of these, the runs added for the analysis of the band edges (methods run: r²SCAN+rVV10) used 13 vCPU-minutes.", "A calculation may also rest on runs that weren't added for it."]}}